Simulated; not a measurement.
{"title": "The residual resistivity of Mo (bcc) with W on sites of Mo, 12.0 for each 100 of all its sites", "composition, at.%": {"Mo": 88.0, "W": 12.0}, "the perfect crystal": "Mo (bcc), Im-3m (229)", "series": ["The residual resistivity of Mo (bcc) with W on sites of Mo", "The residual resistivity of Mo (bcc) with defects, about 12 for each 100 of all the crystal's sites", "The residual resistivity of metals with W on sites of the host, about 12 for each 100 of all the crystal's sites"], "method": "The Kubo–Greenwood formula, summed by our own script on the levels and velocities of plane-wave PAW DFT in VASP 6.6.1, in r²SCAN, PBEsol and LDA, all on structures that PBEsol relaxed at 400 eV on 2×2×2 k-points. Each method has one self-consistent run on each cell, on 8 other inequivalent k-points, at 400 eV, with a Gaussian smearing of 0.1 eV and the PBE PAW datasets Mo and W. The runs have no spin, and no moments were tried. A periodic cell conducts perfectly by itself, so each one's conductivity, as a mean over directions, was summed with an added scattering rate η of 0.1 to 0.5 eV (a Lorentzian's half width), and fitted to 1/(ρ + aη) + cη. The result is the cells' mean ρ, and the extrapolation is our own. The atoms are at rest, so it leaves out phonons, as well as grain boundaries, surfaces, spin–orbit coupling and localisation beyond the cell.", "structures found by": "Three supercells of different shapes each had 200 Mo sites. In each, 24 random Mo atoms were replaced by W. Each cell was shaken and relaxed on the learned potential PET-MAD, and PBEsol then relaxed its atoms and its cell. The disorder is frozen in, and wasn't annealed. We didn't calculate whether the crystal would hold so much, or would hold it in this form, so a real film may instead have other defects, clusters or a second phase.", "our tests": "We compared about 680 of our results with about 3 defects for each 100 sites, in PBEsol, with the dilute limit by another method and program, which they needn't match exactly. In hosts with ample carriers, about 530 defects with no spin gave a median of 0.99 times that limit, with four fifths between 0.78 and 1.22 times, and all between 0.3 and 2.5. Another 70 weak scatterers, whose limit is under 5 µΩ·cm, gave 0.8 to 2.3 times, and 34 that were run with spin 0.2 to 1.9. In semimetals and other hosts with few carriers, 46 gave 0.1 to 3.3 times. That leaves out the cases that we call unresolved and ten whose guests lay in another place, and no larger amount was compared. The functionals share these errors, so their spread is no bound on them.", "lab check": "This method narrowly passed its lab check on crystals. r²SCAN (or PBEsol, for three with moments) was off by a factor of 1.32 on average, where our limit for passing is 1.35, against the measured residual resistivities of 21 crystals with 2 to 26% of vacancies or solutes. It gave 0.6 to 1.3 times the measured value, but 3.5 times for one nitride whose perfect crystal is unstable. It put in the right order all ten pairs that differ only in amount, and whose measured values differ by over 20%. None had interstitials or exchanged atoms, and none was of NiAl, TiN, Ru, Mo, Rh or Ir.", "doubts": ["Spin–orbit coupling, which these values lack, raised the resistivity of a lone defect of their sort by 60% in our other runs.", "Some of these results are doubtful; see the notes after them."], "results": {"r²SCAN": {"the same for the perfect crystal, which should give zero, µΩ·cm": 0.1, "states at the Fermi level, per eV and atom": 0.5, "the perfect crystal's states there": 0.52}}, "the methods' range, as % of their mean": 12, "the resistivity over the number of defects for each 100 of all the sites, µΩ·cm": {"r²SCAN": 0.059}, "each element's rough share of the states at the Fermi level within the atoms' spheres, in r²SCAN, %": {"Mo": 89, "W": 11}, "the first cell": {"vectors, Å": [[-3.132, -6.245, -12.496], [3.132, -12.48, 6.244], [-14.078, -1.557, 4.68]], "atoms, Å": [["Mo", -9.39, -18.73, -3.13], ["Mo", -7.82, -17.17, -4.69], ["Mo", -6.26, -15.6, -6.25], ["Mo", -6.25, -18.73, -3.13], ["Mo", -4.69, -17.17, -4.69], ["Mo", -3.13, -15.61, -6.25], ["Mo", -1.56, -17.16, -4.69], ["Mo", -14.08, -14.04, -4.69], ["Mo", -14.08, -17.16, -1.57], ["Mo", -12.52, -15.6, -3.13], ["Mo", -10.95, -14.04, -4.69], ["Mo", -9.39, -12.48, -6.25], ["Mo", -7.82, -10.92, -7.81], ["Mo", -6.26, -9.36, -9.38], ["Mo", -4.7, -7.8, -10.94], ["Mo", -10.95, -17.16, -1.57], ["Mo", -7.82, -14.04, -4.69], ["Mo", -6.26, -12.48, -6.25], ["Mo", -4.7, -10.93, -7.81], ["Mo", -3.13, -9.36, -9.38], ["Mo", -7.82, -17.17, -1.57], ["Mo", -6.26, -15.6, -3.13], ["Mo", -4.69, -14.04, -4.69], ["Mo", -3.13, -12.48, -6.25], ["Mo", -1.57, -10.92, -7.81], ["Mo", -4.69, -17.16, -1.57], ["Mo", -3.13, -15.61, -3.13], ["Mo", -1.57, -14.04, -4.69], ["Mo", 0.0, -15.6, -3.13], ["Mo", -15.64, -9.36, -6.25], ["Mo", -14.08, -7.81, -7.81], ["Mo", -14.08, -10.92, -4.69], ["Mo", -12.51, -9.36, -6.25], ["Mo", -10.95, -7.8, -7.81], ["Mo", -12.51, -12.48, -3.13], ["Mo", -10.95, -10.92, -4.69], ["Mo", -7.82, -7.8, -7.81], ["Mo", -6.26, -6.24, -9.37], ["Mo", -12.51, -15.6, -0.01], ["Mo", -10.95, -14.04, -1.57], ["Mo", -9.38, -12.48, -3.13], ["Mo", -7.82, -10.92, -4.69], ["Mo", -6.26, -9.36, -6.25], ["Mo", -4.69, -7.8, -7.81], ["Mo", -3.14, -6.24, -9.37], ["Mo", -10.94, -17.16, 1.55], ["Mo", -9.38, -15.6, -0.01], ["Mo", -7.82, -14.04, -1.57], ["Mo", -6.25, -12.48, -3.13], ["Mo", -4.69, -10.92, -4.69], ["Mo", -3.14, -9.36, -6.25], ["Mo", -7.82, -17.16, 1.55], ["Mo", -6.26, -15.61, -0.01], ["Mo", -4.69, -14.04, -1.57], ["Mo", -3.13, -12.48, -3.13], ["Mo", -1.57, -10.92, -4.69], ["Mo", -3.13, -15.6, -0.01], ["Mo", -1.56, -14.04, -1.57], ["Mo", 0.0, -15.6, -0.01], ["Mo", -14.08, -7.8, -4.69], ["Mo", -12.52, -6.24, -6.25], ["Mo", -14.08, -10.92, -1.57], ["Mo", -12.51, -9.36, -3.12], ["Mo", -10.95, -7.8, -4.69], ["Mo", -9.39, -6.25, -6.25], ["Mo", -12.51, -12.48, -0.01], ["Mo", -10.95, -10.92, -1.57], ["Mo", -9.39, -9.36, -3.13], ["Mo", -7.82, -7.8, -4.69], ["Mo", -6.26, -6.24, -6.25], ["Mo", -4.7, -4.68, -7.81], ["Mo", -12.51, -15.6, 3.12], ["Mo", -10.95, -14.04, 1.55], ["Mo", -9.38, -12.48, -0.01], ["Mo", -7.82, -10.92, -1.57], ["Mo", -6.26, -9.36, -3.13], ["Mo", -4.69, -7.8, -4.69], ["Mo", -3.13, -6.24, -6.25], ["Mo", -9.38, -15.6, 3.11], ["Mo", -7.82, -14.04, 1.55], ["Mo", -6.26, -12.48, -0.01], ["Mo", -4.69, -10.92, -1.57], ["Mo", -3.13, -9.36, -3.13], ["Mo", -1.57, -7.8, -4.69], ["Mo", -4.69, -14.04, 1.55], ["Mo", -3.13, -12.48, 0.0], ["Mo", -1.57, -10.92, -1.57], ["Mo", 0.0, -9.37, -3.13], ["Mo", -1.56, -14.04, 1.55], ["Mo", 1.57, -14.04, 1.56], ["Mo", -15.64, -6.24, -3.13], ["Mo", -12.51, -6.24, -3.13], ["Mo", -10.95, -7.8, -1.57], ["Mo", -9.38, -6.24, -3.13], ["Mo", -7.82, -4.68, -4.69], ["Mo", -12.51, -12.48, 3.12], ["Mo", -10.94, -10.92, 1.56], ["Mo", -9.39, -9.36, -0.01], ["Mo", -7.82, -7.8, -1.57], ["Mo", -6.26, -6.24, -3.13], ["Mo", -4.7, -4.68, -4.69], ["Mo", -10.95, -14.04, 4.68], ["Mo", -9.38, -12.48, 3.12], ["Mo", -7.82, -10.92, 1.55], ["Mo", -6.26, -9.36, -0.01], ["Mo", -4.69, -7.8, -1.57], ["Mo", -1.57, -4.68, -4.69], ["Mo", -9.38, -15.6, 6.24], ["Mo", -7.82, -14.04, 4.68], ["Mo", -6.25, -12.48, 3.12], ["Mo", -4.69, -10.92, 1.56], ["Mo", -3.13, -9.36, 0.0], ["Mo", -1.56, -7.8, -1.56], ["Mo", -4.69, -14.04, 4.68], ["Mo", -1.56, -10.92, 1.55], ["Mo", 0.0, -9.36, 0.0], ["Mo", -1.56, -14.04, 4.68], ["Mo", 0.0, -12.48, 3.11], ["Mo", -12.51, -12.48, 6.24], ["Mo", -14.08, -4.68, -1.57], ["Mo", -14.08, -7.8, 1.55], ["Mo", -12.51, -6.24, -0.01], ["Mo", -10.95, -4.68, -1.57], ["Mo", -10.95, -7.8, 1.56], ["Mo", -9.38, -6.24, 0.0], ["Mo", -7.82, -4.68, -1.56], ["Mo", -6.26, -3.12, -3.13], ["Mo", -9.38, -9.36, 3.12], ["Mo", -7.82, -7.8, 1.56], ["Mo", -6.26, -6.24, 0.0], ["Mo", -4.7, -4.68, -1.56], ["Mo", -3.13, -3.12, -3.13], ["Mo", -10.95, -14.04, 7.8], ["Mo", -9.38, -12.48, 6.25], ["Mo", -7.82, -10.92, 4.68], ["Mo", -6.26, -9.36, 3.12], ["Mo", -4.69, -7.8, 1.56], ["Mo", -1.56, -4.67, -1.56], ["Mo", -7.82, -14.04, 7.8], ["Mo", -4.69, -10.92, 4.68], ["Mo", -3.13, -9.36, 3.12], ["Mo", -1.56, -7.8, 1.56], ["Mo", 0.0, -6.24, 0.0], ["Mo", -3.12, -12.48, 6.24], ["Mo", -1.56, -10.92, 4.68], ["Mo", 0.0, -9.36, 3.12], ["Mo", 0.0, -12.48, 6.24], ["Mo", 1.57, -10.92, 4.68], ["Mo", -14.08, -4.68, 1.56], ["Mo", -12.51, -6.24, 3.12], ["Mo", -10.95, -4.68, 1.56], ["Mo", -9.39, -3.11, -0.01], ["Mo", -12.51, -9.36, 6.24], ["Mo", -10.95, -7.8, 4.68], ["Mo", -7.82, -4.68, 1.56], ["Mo", -6.26, -3.12, 0.0], ["Mo", -10.95, -10.92, 7.8], ["Mo", -9.38, -9.36, 6.24], ["Mo", -7.82, -7.8, 4.68], ["Mo", -4.69, -4.68, 1.56], ["Mo", -3.13, -3.12, 0.0], ["Mo", -7.82, -10.92, 7.8], ["Mo", -4.69, -7.8, 4.68], ["Mo", -3.13, -6.24, 3.11], ["Mo", -1.56, -4.68, 1.56], ["Mo", 0.0, -3.12, 0.0], ["Mo", 0.0, -6.24, 3.12], ["Mo", -12.52, -3.12, 3.12], ["Mo", -12.51, -6.23, 6.24], ["Mo", -10.95, -4.68, 4.68], ["Mo", -9.39, -3.12, 3.12], ["Mo", -7.82, -1.56, 1.56], ["Mo", -7.82, -4.68, 4.68], ["Mo", -6.26, -3.12, 3.12], ["Mo", -4.69, -1.56, 1.56], ["Mo", 0.0, -18.72, -6.25], ["W", -1.57, -14.04, -7.82], ["W", -12.52, -12.48, -6.25], ["W", -12.51, -18.72, -0.01], ["W", -9.39, -15.6, -3.13], ["W", -14.08, -14.04, -1.57], ["W", -9.39, -9.36, -6.25], ["W", -1.57, -7.81, -7.81], ["W", 0.0, -12.48, -3.13], ["W", -6.26, -15.6, 3.11], ["W", 0.0, -12.48, -0.01], ["W", -14.08, -7.8, -1.57], ["W", -12.51, -9.36, 0.0], ["W", -3.13, -6.24, -3.12], ["W", -3.13, -12.48, 3.12], ["W", -12.51, -9.36, 3.12], ["W", -10.94, -10.92, 4.68], ["W", -3.13, -6.24, -0.01], ["W", -6.25, -12.48, 6.24], ["W", -9.38, -6.24, 3.12], ["W", -6.26, -6.24, 3.12], ["W", -1.57, -1.56, -1.56], ["W", -9.38, -12.48, 9.37], ["W", -6.25, -9.36, 6.25], ["W", -1.56, -7.8, 4.68]]}, "notes_on_the_results": {"doubts": ["In r²SCAN, PBEsol and LDA a higher range of η moves the value by over 20%.", "The perfect crystal should give zero, but gives 0.076 µΩ·cm in PBEsol and 0.074 µΩ·cm in LDA, as the fit can take low transitions between a crystal's own bands for scattering. This value may be too high by about as much."]}, "run_times": ["relaxations with the learned potential PET-MAD, and not DFT, 4 runs (200 atoms): 24 to 41 s each on 4 vCPUs (AMD EPYC, Intel Xeon).", "PBEsol relaxation, in VASP, 8 runs (200 atoms): 397 to 1,858 s each on 32 vCPUs (AMD EPYC, Intel Xeon).", "r²SCAN single point with optical matrix elements, in VASP, 6 runs (200 atoms): 2,181 to 4,141 s each on 32 vCPUs (AMD EPYC, Intel Xeon).", "PBEsol single point with optical matrix elements, in VASP, 6 runs (200 atoms): 1,168 to 2,195 s each on 32 vCPUs (AMD EPYC).", "LDA single point with optical matrix elements, in VASP, 6 runs (200 atoms): 1,130 to 2,694 s each on 32 vCPUs (AMD EPYC)."]}